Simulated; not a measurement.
{"formula": "NaLiTe", "space_group": "Pnma", "property": "effective masses", "method": {"name": "r²SCAN+rVV10 without spin–orbit coupling or phonons, as the bare bands' conductivity masses, averaged over each edge's carriers at 300 K", "program": "The DFT code and BoltzTraP2 26.3.1", "known_error": "In our tests against HSE06 with spin–orbit coupling, r²SCAN's mean masses were 8% off for the electrons of 12 semiconductors and 13% off for the holes of nine, which were mostly too light."}, "notes": ["A carrier's mass is the harmonic mean over directions.", "The distance to the next band is the least at one k-point, among the states within 0.1 eV of the edge.", "Spin–orbit coupling on its heavy atoms can change the masses markedly.", "The remaining notes are on the crystal's structure and ground state.", "The gap in r²SCAN+rVV10 is typically 20 to 30% too narrow, by our tests.", "With spin–orbit coupling a gap in r²SCAN+rVV10 is usually too narrow, so it needn't be nearer the real one than the gap without."], "structure": {"cell": {"a": 7.641, "b": 4.565, "c": 8.29}, "sites": [["Na", "4c", 0.0151, 0.25, 0.1855], ["Li", "4c", 0.1428, 0.25, 0.5711], ["Te", "4c", 0.2738, 0.25, 0.8921]], "relaxed_in": "r²SCAN+rVV10", "starting_structure": "a measured one from the Crystallography Open Database"}, "values": {"electron_mass_mₑ": 0.25, "electron_masses_by_direction_mₑ": {"along a": 0.24, "along c": 0.25, "along b": 0.25}, "electron_density_of_states_mass_mₑ": 0.24, "effective_density_of_conduction_states_at_300_K_per_cm3": 2.9e+18, "conduction_bottom_at": "Γ", "distance_to_the_next_conduction_band_eV": 0.59, "hole_mass_mₑ": 0.85, "hole_masses_by_direction_mₑ": {"along a": 0.4, "along c": 1.4, "along b": 3.2}, "hole_density_of_states_mass_mₑ": 1.3, "effective_density_of_valence_states_at_300_K_per_cm3": 3.7e+19, "valence_top_at": "Γ", "distance_to_the_next_valence_band_eV": 0.03}, "ground_state": {"method": "r²SCAN+rVV10", "program": "dft", "energy_above_hull_meV_per_atom": 0, "magnetic_order": "none"}, "run_times": {"this_property": ["r²SCAN+rVV10 single point with band energies, 6 runs (12 atoms, 45 k-points): from 6 s (bands at 106 k-points) to 12 s (bands at 320 k-points) on 16 vCPUs (AMD EPYC), summing to 56 s.", "BoltzTraP2, band interpolation and Boltzmann transport (12 atoms, 6 bands, 578 irreducible k-points): 21 s on 4 vCPUs (AMD EPYC).", "Together these used 16 vCPU-minutes."]}}